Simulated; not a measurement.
{"formula": "SmPS4", "space_group": "I4_1/acd", "property": "band gap", "method": {"name": "HSE06, without phonons or spin–orbit coupling", "program": "our DFT code", "known_error": "In our tests on six semiconductors with 4f electrons in the core, HSE06's gap was narrower than the measured one, mostly an edge of absorption, by 0.35 eV on average and by up to 0.6."}, "notes": ["HSE06's band edges were sought on its k-mesh, at points where the ground state's bands lie at or near their edges, and where its own levels pointed to a narrower gap. So a place that symmetry doesn't fix is usually taken from those bands, and is only rough.", "Real 4f levels can lie within the gap, and absorb light below it.", "Coordinates of k are in the reciprocal axes of the conventional cell.", "The remaining notes are on the crystal's structure and ground state.", "Sm is calculated as trivalent, with its 4f electrons held in the core, so their moment and levels are left out. Its PAW file is pslibrary's, regenerated with an added f projector that was set by agreement with VASP.", "Sm's empty 4f level may really lie below the conduction band, and narrow the gap."], "caution": "The crystal's structure or ground state is in some doubt; see the notes after the results.", "values": {"band_gap_eV": 3.26, "gap_type": "indirect, but nearly direct", "valence_top_at": "zone-boundary point k = (0, 0, 1)", "conduction_bottom_at": "near k = (0.27, 0.07, 1)", "least_direct_gap_eV": 3.28, "least_direct_gap_at": "near k = (0.2, 0, 1)"}, "structure": {"origin_choice": 2, "cell": {"a": 10.862, "c": 19.284}, "sites": [["Sm", "8a", 0, 0.25, 0.375], ["Sm", "8b", 0, 0.25, 0.125], ["P", "16e", 0.0377, 0, 0.25], ["S", "32g", 0.0666, 0.0027, 0.8378], ["S", "32g", 0.0906, 0.1131, 0.0024]], "relaxed_in": "r²SCAN", "starting_structure": "a calculated one from the Materials Project"}, "ground_state": {"method": "r²SCAN", "program": "our DFT code", "energy_above_hull_meV_per_atom": 0, "band_gap_eV": 2.62, "magnetic_order_without_4f_moments": "none"}, "notes_on_the_results": {"notes": ["At their nearest, the two edges' k-points lie 0.16 Å⁻¹ apart.", "The remaining notes are on the crystal's structure and ground state.", "Learned potentials relaxed some other structures of this formula and put them higher, and DFT didn't calculate them, so one may still be lower."]}, "run_times": {"this_property": ["Our DFT code, HSE06 single point with band energies (48 atoms, 9 k-points, bands at 6 k-points): 7.5 min on 32 vCPUs (Intel Xeon)."]}}